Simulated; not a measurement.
{"formula": "Cs2SnCl6", "space_group": "Fm-3m", "property": "electronic permittivity and Born charges", "method": {"name": "HSE06 perturbation theory, with the ions held, on the structure from r²SCAN+rVV10", "program": "dft", "known_error": "In our tests of HSE06 on 19 crystals without moments, the electronic permittivity was typically 2% from the measured one, and at worst 35% too low."}, "notes": ["The indices and the reflectance, at normal incidence, hold well below the gap and above the vibrations, and the polarisability is by Clausius and Mossotti's relation.", "Tensors have x along a and y in the plane of a and b, and a Born tensor is that of the atom at its site's listed position, with a row for each direction of the field.", "The structure's stability wasn't tested in HSE06.", "The values leave out spin–orbit coupling.", "The remaining notes are on the crystal's structure and ground state.", "The gap of a halide in r²SCAN+rVV10 is typically 25 to 35% too narrow, by our tests."], "values": {"electronic_permittivity": 2.82, "refractive_index": 1.68, "principal_refractive_indices": [1.68, 1.68, 1.68], "birefringence": 0.0, "reflectance_below_the_gap": 0.064, "electronic_polarisability_Å3_per_formula_unit": 24.5, "electronic_permittivity_tensor": [[2.82, 0, 0], [0, 2.82, 0], [0, 0, 2.82]], "born_charges_e": [{"site": "Cs", "mean": 1.33}, {"site": "Sn", "mean": 3.49}, {"site": "Cl", "mean": -1.03, "tensor": [[-1.46, 0, 0], [0, -0.81, 0], [0, 0, -0.81]]}]}, "measured": ["The measured refractive index is 1.672, in white light, by immersion in oils, on a powder (Swanson et al., NBS Circular 539, 1955).", "An index that is measured with visible or near-infrared light lies above its long-wavelength limit, and the more so the nearer the light is to the gap.", "Measured: refractive index 1.672 (cubic, at 589 nm)."], "structure": {"cell": {"a": 10.284}, "sites": [["Cs", "8c", 0.25, 0.25, 0.25], ["Sn", "4a", 0, 0, 0], ["Cl", "24e", 0.2384, 0, 0]], "relaxed_in": "r²SCAN+rVV10", "starting_structure": "a measured one from the Crystallography Open Database"}, "ground_state": {"method": "r²SCAN+rVV10", "program": "dft", "energy_above_hull_meV_per_atom": 0, "magnetic_order": "none"}, "run_times": {"this_property": ["HSE06 single point (9 atoms, 2×2×2 k-mesh): 6 s on 16 vCPUs (AMD EPYC).", "HSE06 DFPT permittivity and Born charges with their ground state (9 atoms, 2×2×2 k-mesh, further k-points of its own for the field's response): 31 s on 16 vCPUs (AMD EPYC).", "Together these used 9.9 vCPU-minutes."]}}